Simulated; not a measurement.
{"formula": "Sn3Bi", "space_group": "Fm-3m", "property": "Bader charges", "method": {"name": "r²SCAN+rVV10, with Bader's analysis of the density", "program": "our DFT code", "known_error": "In our tests on over 100 crystals, our DFT code's and VASP's mean charges of an element differed by 0.01 e in the median, and by about 0.3 e at most, in perchlorates, where our DFT code's match a calculation with all the electrons."}, "notes": ["Sites are numbered by element in the order of the structure's list, and are given only where an element's atoms differ by 0.05 e or more.", "A Bader charge is not an oxidation state: in a salt it's usually smaller, and in an alloy it also counts how the atoms share the space.", "Our own script averages the atoms' charges, and gives any maximum of the density on a bond between two like atoms of a non-metal or metalloid to those atoms.", "Electrons between the atoms, as in an electride, count as an atom's unless the density has a maximum there.", "The values leave out spin–orbit coupling."], "structure": {"cell": {"a": 7.624}, "sites": [["Sn", "4a", 0, 0, 0], ["Sn", "8c", 0.25, 0.25, 0.25], ["Bi", "4b", 0.5, 0.5, 0.5]], "relaxed_in": "r²SCAN+rVV10", "starting_structure": "a calculated one from the Alexandria database"}, "values": {"mean_charges_e": {"Sn": 0.02, "Bi": -0.06}, "charges_of_unlike_sites_e": {"Sn1": -0.02, "Sn2": 0.04}, "mean_basin_volumes_Å3": {"Sn": 27.1, "Bi": 29.4}}, "ground_state": {"method": "r²SCAN+rVV10", "program": "our DFT code", "energy_above_hull_meV_per_atom": 197, "magnetic_order": "none"}, "run_times": {"this_property": ["Our DFT code, r²SCAN+rVV10 single point with Bader charges (4 atoms, 12×12×12 k-mesh): 15 s on 4 vCPUs (Intel Xeon)."]}}